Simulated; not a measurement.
{"formula": "GdSe2S", "space_group": "Cmcm", "property": "band gap", "method": {"name": "HSE06, without phonons or spin–orbit coupling", "program": "dft", "known_error": "In our tests HSE06 left no gap in two magnets that are measured to have one of about 1 eV or more."}, "notes": ["The calculation keeps the crystal's symmetry, so it could miss a gap that needs orbitals or charges to order, or atoms to pair."], "caution": "The crystal's structure or ground state is in some doubt; see the notes after the results.", "values": {"band_gap_eV": 0.0}, "structure": {"cell": {"a": 3.853, "b": 23.885, "c": 3.864}, "sites": [["Gd", "4c", 0, 0.1754, 0.25], ["Se", "4c", 0, 0.5738, 0.25], ["Se", "4c", 0, 0.9262, 0.25], ["S", "4c", 0, 0.2949, 0.25]], "relaxed_in": "r²SCAN+rVV10", "starting_structure": "a calculated one from the Open Quantum Materials Database"}, "ground_state": {"method": "r²SCAN+rVV10", "program": "dft", "energy_above_hull_meV_per_atom": 0, "band_gap_eV": 0.0, "magnetic_order": "antiferromagnetic", "kind_of_order_is_decided_in_this_method": false}, "notes_on_the_results": {"notes": ["The remaining notes are on the crystal's structure and ground state.", "The magnetic order is undecided, since the lowest states are too close to rank with confidence.", "r²SCAN+rVV10 can choose the wrong magnetic order in a metal."]}, "run_times": {"this_property": ["HSE06 single point with band energies, 2 runs (16 atoms, 64 k-points, bands at 7 k-points, spin-polarised): 92 to 94 s each on 32 vCPUs (Intel Xeon).", "PBEsol+U single point, 2 runs (16 atoms, 10 k-points, spin-polarised): 13 to 21 s each on 4 vCPUs (Intel Xeon).", "PBEsol+U search for the lowest filling of the orbitals (16 atoms, 10 k-points, spin-polarised, light settings): 1.9 min on 4 vCPUs (Intel Xeon).", "Together these used 1.8 vCPU-hours."]}}